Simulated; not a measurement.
{"formula": "C13H18N4O3", "space_group": "C2/c", "property": "effective masses", "method": {"name": "r²SCAN+rVV10 without spin–orbit coupling or phonons, as the bare bands' conductivity masses, averaged over each edge's carriers at 300 K", "program": "The DFT code and BoltzTraP2 26.3.1"}, "notes": ["A carrier's mass is the harmonic mean over directions.", "The distance to the next band is the least at one k-point, among the states within 0.1 eV of the edge.", "Values are capped at 50 mₑ. A heavier mass is only rough, and the interpolation's noise can make it far too light.", "Coordinates of k are in the reciprocal axes of the conventional cell.", "The remaining notes are on the crystal's structure and ground state.", "In a crystal of molecules, the gap in r²SCAN+rVV10 was typically 35 to 45% narrower than by G₀W₀ in our tests."], "caution": "Some of these results are doubtful; see the notes after them.", "structure": {"cell": {"a": 16.218, "b": 6.914, "c": 11.76, "beta": 93.75}, "sites": [["C", "4e", 0, 0.0869, 0.25], ["C", "8f", 0.0859, 0.0686, 0.4298], ["C", "8f", 0.1589, 0.4166, 0.6306], ["C", "8f", 0.1761, 0.079, 0.4061], ["C", "8f", 0.2022, 0.1647, 0.3073], ["C", "8f", 0.2143, 0.333, 0.7113], ["C", "8f", 0.2363, 0.0012, 0.9813], ["H", "8f", 0.0372, 0.1658, 0.8329], ["H", "8f", 0.0413, 0.466, 0.3361], ["H", "8f", 0.0618, 0.2126, 0.4468], ["H", "8f", 0.079, 0.0179, 1.0063], ["H", "8f", 0.1018, 0.4407, 0.9311], ["H", "8f", 0.0929, 0.4175, 0.6416], ["H", "8f", 0.1571, 0.2288, 0.2462], ["H", "8f", 0.1914, 0.2688, 0.787], ["H", "8f", 0.2187, 0.0703, 0.0592], ["O", "4e", 0, 0.2683, 0.25], ["O", "8f", 0.0559, 0.4122, 0.874], ["N", "8f", 0.0356, 0.0177, 0.8371], ["N", "8f", 0.183, 0.5, 0.0358]], "relaxed_in": "r²SCAN+rVV10", "starting_structure": "a measured one from the Crystallography Open Database"}, "values": {"electron_mass_mₑ": 5.1, "electron_masses_by_direction_mₑ": {"along c": 2.8, "along b": 6.0, "normal to the bc plane": 15}, "electron_density_of_states_mass_mₑ": 5.1, "effective_density_of_conduction_states_at_300_K_per_cm3": 2.9e+20, "conduction_bottom_at": "Γ", "distance_to_the_next_conduction_band_eV": 0.03, "hole_mass_mₑ": 4.9, "hole_masses_by_direction_mₑ": {"along c": 1.7, "normal to the bc plane": "over 50", "along b": "over 50"}, "hole_density_of_states_mass_mₑ": 9.6, "effective_density_of_valence_states_at_300_K_per_cm3": 7.5e+20, "valence_top_at": "zone-boundary point k = (1, 0, 0)", "distance_to_the_next_valence_band_eV": 0.1}, "ground_state": {"method": "r²SCAN+rVV10", "program": "dft", "energy_above_hull_meV_per_atom": 150, "magnetic_order": "none"}, "notes_on_the_results": {"notes": ["Holes, whose edge lies at the zone-boundary point k = (1, 0, 0): 1.70 mₑ along c, 62 normal to the bc plane and 320 along b, with a harmonic mean of 4.93. Their density-of-states mass, with all bands and valleys, is 9.62 mₑ. At the edge's own wavevector, the next band lies 0.32 eV lower. Among the states within 0.1 eV of the edge, that vertical distance falls to about 0.10 eV.", "HSE06 puts the valence top near k = (1, 0.33, 0), so the holes' masses may differ from these.", "The remaining notes are on the crystal's structure and ground state.", "Its volume ends 8% smaller than in the measured structure from which it began. The calculation leaves out thermal and zero-point expansion."], "on_the_method": {"known_error": "We have no test on crystals of molecules or on bands as narrow as its electrons' and holes', whose masses depend strongly on the functional, and whose real carriers often hop as small polarons."}}, "run_times": {"this_property": ["r²SCAN+rVV10 single point with band energies, 6 runs (76 atoms, 16 k-points): from 5 s (bands at 1 k-point) to 2.4 min (bands at 320 k-points) on 16 vCPUs, summing to 6.3 min.", "BoltzTraP2, band interpolation and Boltzmann transport (76 atoms, 5 bands, 474 irreducible k-points): 6 s on 4 vCPUs (AMD EPYC).", "Together these used 1.7 vCPU-hours."]}}